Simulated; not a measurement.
{"formula": "Ti4TaPt5", "space_group": "P4/mmm", "property": "magnetic moments under pressure", "method": {"name": "r²SCAN, from cells of slightly less and more volume with the shape and atoms relaxed, at 0 K", "program": "dft", "known_error": "In our tests of r²SCAN on three strongly magnetic metals, the net moment's fall with pressure was within 12% of the measured one in two of them, but three times too small in YFe₂, and in 29 crystals whose d ln m/d ln V was 1 or more, another meta-GGA found no magnetic order in half, and typically differed by a factor of two in the rest."}, "notes": ["The values leave out spin–orbit coupling.", "The remaining notes are on the crystal's structure and ground state.", "r²SCAN can give a metal moments that are too large, or that the real one lacks, and can choose the wrong order."], "caution": "The crystal's structure or ground state is in some doubt; see the notes after the results.", "structure": {"cell": {"a": 2.811, "c": 19.633}, "sites": [["Ti", "2g", 0, 0, 0.2033], ["Ti", "2g", 0, 0, 0.4011], ["Ta", "1a", 0, 0, 0], ["Pt", "1d", 0.5, 0.5, 0.5], ["Pt", "2h", 0.5, 0.5, 0.1035], ["Pt", "2h", 0.5, 0.5, 0.3025]], "relaxed_in": "r²SCAN", "starting_structure": "a calculated one from the Alexandria database"}, "values": {"log_moment_slope_with_log_volume": 0.83, "hydrostatic_bulk_modulus_GPa": 220}, "ground_state": {"method": "r²SCAN", "program": "dft", "energy_above_hull_meV_per_atom": 14, "magnetic_order": "antiferromagnetic", "kind_of_order_is_decided_in_this_method": false}, "notes_on_the_results": {"notes": ["With 2% less and more volume (steps of 0.02 in ln V), and the shape and atoms relaxed, in the same magnetic order, the pressure changes by +4.61 and −4.19 GPa, which is a bulk modulus of 220 GPa. Each 1% of volume changes a by 0.36% and c by 0.29%.", "The integral of the spin density's size, which is 0.32 μB per atom, changes by −1.62% when squeezed and by +1.68% when stretched, so d ln m/d ln V is 0.83.", "The remaining notes are on the crystal's structure and ground state.", "The magnetic order is undecided, since the lowest states are too close to rank with confidence."]}, "run_times": {"this_property": ["r²SCAN relaxation in a fixed cell, 5 runs (20 atoms, 324 k-points, spin-polarised): from 35 s (2 steps) to 62 s (3 steps) on 16 vCPUs (AMD EPYC), summing to 4.0 min."]}}